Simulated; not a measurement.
{"formula": "NaZn2(HPO4)(PO4)", "space_group": "P-1", "property": "large polarons", "method": {"name": "r²SCAN, by Fröhlich's model and Feynman's solution of it, from the band masses, the Born charges and the vibrations at Γ", "program": "dft", "known_error": "In our tests on six simple semiconductors and halides, the electrons' coupling lay within 20% of the value that follows from measurements in five (listed by Devreese, arXiv:cond-mat/0004497) and was half of it in CuCl (whose measured phonon we took from memory), and holes, edges of d or f bands and compounds of Pb, Bi or Po weren't tested."}, "notes": ["Masses are in electron masses, at the polar phonons' energy from each band edge, and α is the Fröhlich coupling. The model leaves out short-range forces, which can trap a carrier whatever its α.", "Here k is in the reciprocal vectors of the cell that is given.", "The remaining notes are on the crystal's structure and ground state.", "The gap in r²SCAN is typically 20 to 30% too narrow, by our tests."], "structure": {"cell": {"a": 5.107, "b": 8.599, "c": 8.774, "alpha": 96.76, "beta": 100.57, "gamma": 106.01}, "sites": [["Na", "2i", 0.0881, 0.3126, 0.3073], ["Zn", "2i", 0.1729, 0.8826, 0.1071], ["Zn", "2i", 0.2759, 0.3874, 0.7386], ["H", "2i", 0.4164, 0.9292, 0.6244], ["P", "2i", 0.3436, 0.7436, 0.4194], ["P", "2i", 0.408, 0.25, 0.06], ["O", "2i", 0.0896, 0.5937, 0.3469], ["O", "2i", 0.2244, 0.1153, 0.1297], ["O", "2i", 0.2258, 0.2376, 0.8911], ["O", "2i", 0.2941, 0.814, 0.5834], ["O", "2i", 0.3078, 0.7719, 0.9487], ["O", "2i", 0.368, 0.8804, 0.3205], ["O", "2i", 0.3881, 0.3049, 0.551], ["O", "2i", 0.4394, 0.4133, 0.1619]], "relaxed_in": "r²SCAN", "starting_structure": "a measured one from the Crystallography Open Database"}, "values": {"electron_frohlich_coupling": 2.79, "electron_polaron_binding_meV": 163, "electron_polaron_mass_m_e": 0.92, "hole_frohlich_coupling": 10.6, "hole_polaron_binding_meV": null, "hole_polaron_mass_m_e": null, "mean_longitudinal_polar_phonon_meV": 56}, "ground_state": {"method": "r²SCAN", "program": "dft", "energy_above_hull_meV_per_atom": 0, "magnetic_order": "none"}, "notes_on_the_results": {"notes": ["ε∞ is 2.45 and ε₀ is 5.67, and 1/ε∞ − 1/ε₀, as a mean over directions, is 0.232. The longitudinal polar modes that screen most lie between 22 and 144 meV. One mean stands for them only roughly.", "Electrons, at Γ: the conductivity mass is 0.52, and α uses ⟨√m⟩² = 0.51. Summed over the polar modes, α is 2.79, and with a mean phonon of 56 meV the length √(ħ/2mω) is 11.5 Å. The polaron is bound by 163 meV, and its mass is 0.92.", "Holes, at a point near k = (−0.37, 0.29, 0.4): the conductivity mass is 7.4, and α uses ⟨√m⟩² = 7.5. Summed over the polar modes, α is 10.62, and with a mean phonon of 56 meV the length √(ħ/2mω) is 3.0 Å. The polaron is bound by 836 meV, and its mass is 1500. With the band's anisotropy, the coupling adds to the polaron's mass, to first order, as α = 12.99 would in a round band. By direction and band, the masses run from about 3.6 to 40 or more, so one mass stands for them only roughly. The polaron's binding and mass count as no value, since so strongly coupled a carrier may well trap itself and hop, which a large polaron's model doesn't describe. Many carriers would lie further from the edge than the band was followed, so the conductivity mass and the polaron's mass are rough.", "Each band within 0.12 eV of an edge is calculated out to 0.4 Å⁻¹ from it, and interpolated smoothly between the calculated directions. The conductivity mass is from the carriers' mean squared speed in those bands, by Boltzmann's weights. Their kT is set to two fifths of the phonons' energy, so that a parabolic band's current would be carried at that energy.", "For the coupling and the range of masses, a band is taken as a parabola in each direction, which understates α and the polaron's mass where it flattens further out. Where it doesn't reach the phonons' energy, the parabola is fitted where it comes nearest to that, and is rough. In the coupling, a split-off band counts by its Boltzmann factor at 300 K, or is left out if it's over 0.04 eV away and flat in some direction. A polaron's mass is the conductivity mass times the factor that Feynman's whole solution gives for the ellipsoid that best fits its band."]}, "run_times": {"this_property": ["r²SCAN DFPT Γ-point phonons, permittivity and Born charges with their ground state (28 atoms, 36 k-points, further k-points of its own for the field's response): 2.2 min on 16 vCPUs (Intel Xeon).", "r²SCAN single point with band energies, 2 runs (28 atoms, 36 k-points): 37 s (bands at 189 k-points) and 56 s (bands at 392 k-points) on 16 vCPUs (Intel Xeon).", "Together these used 60 vCPU-minutes."]}}